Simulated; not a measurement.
{"formula": "MnAl2I8", "space_group": "C2/m", "property": "magnetic ground state among collinear orders", "method": {"name": "r²SCAN+U+rVV10 (U = 1.7 eV on Mn)", "program": "dft", "known_error": "On oxides and halides with a U in our tests, it told rightly whether a magnet has a net moment or is an antiferromagnet in 158 of 184, missed measured ordered moments by 0.3 μB on average, and gave an order to 10 of 11 that really have none. Its competing phases and elements may have used any of our builds. Put on one zero, their energies agreed within 0.13 meV per atom in nine of ten, but about one magnetic run in fifty ended in another state."}, "notes": ["The moments are spins alone, and a site's is that within a sphere whose radius is about 0.4 of its atom's shortest bond.", "The values with spin–orbit coupling rest on a further run, with no atom moved and the spins started along c. All the others leave it out.", "In our tests on five chlorides and bromides, the gap in r²SCAN with a U was up to 1.5 eV too narrow.", "With spin–orbit coupling a gap in r²SCAN+U+rVV10 is usually too narrow, so it needn't be nearer the real one than the gap without."], "caution": "Some of these results are doubtful; see the notes after them.", "values": {"magnetic_order": "antiferromagnetic", "kind_of_order_is_decided_in_this_method": true, "net_moment_μB_per_formula_unit": 0.0, "site_moments_μB": {"Mn": [4.62, -4.62]}, "with_spin_orbit": {"sizes_of_spin_moments_μB": {"Mn": 4.62}}, "without_it_on_the_same_k_points": {"sizes_of_spin_moments_μB": {"Mn": 4.62}}, "list_of_orders": [{"order": "the ground state's order (spins opposed in all of the Mn–Mn pairs at 6.84 Å and all at 8.46 Å)", "energy_meV_per_magnetic_atom": -0.5}, {"order": "spins opposed in all of the Mn–Mn pairs at 6.84 Å and half at 8.46 Å", "energy_meV_per_magnetic_atom": -0.4}, {"order": "spins opposed in none of the Mn–Mn pairs at 6.84 Å and all at 8.46 Å", "energy_meV_per_magnetic_atom": -0.3}, {"order": "spins opposed in all of the Mn–Mn pairs at 6.84 Å and none at 8.46 Å", "energy_meV_per_magnetic_atom": -0.2}, {"order": "parallel spins", "energy_meV_per_magnetic_atom": 0}]}, "structure": {"cell": {"a": 14.511, "b": 8.704, "c": 6.842, "beta": 91.95}, "sites": [["Mn", "2a", 0, 0, 0], ["Al", "4i", 0.1741, 0, 0.6213], ["I", "4i", 0.1736, 0, 0.2477], ["I", "4i", 0.3393, 0, 0.7378], ["I", "8j", 0.084, 0.2301, 0.757]], "relaxed_in": "r²SCAN+U+rVV10 (U = 1.7 eV on Mn)", "starting_structure": "a calculated one from the Open Quantum Materials Database"}, "ground_state": {"method": "r²SCAN+U+rVV10", "program": "dft", "energy_above_hull_meV_per_atom": 0}, "notes_on_the_results": {"notes": ["By their coarse meshes of k-points, the list's energies can be several meV off.", "The lowest orders that were compared lie within 1 meV per magnetic atom of each other, so in this method the crystal would order only below about 10 K, if at all, unless other pairs of spins couple more strongly.", "The crystal's relaxation moved far from the starting structure.", "Spins are opposed in all of the Mn–Mn pairs at 6.84 Å and in all at 8.46 Å. With its spins parallel, the net moment is 5.00 μB per formula unit, which counts the spin outside the spheres too.", "This is the lowest state found from ten collinear starts. The list's distances and energies, per Mn, are from rougher runs with fewer k-points, on the structure relaxed from parallel spins. With the full k-points, and relaxed only where that promised a gain, this state lies 0.5 meV per Mn below parallel spins. Relaxing this order promised next to no gain, so its structure is the one to which the parallel start relaxed. The list leaves out further states, from −0.2 up.", "The ground state's band edges weren't searched for again with spin–orbit coupling, so its gap with that may be too wide."]}}